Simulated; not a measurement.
{"formula": "(NH4)3Fe(PO3F)2F2", "space_group": "P2_1/m", "property": "band gap and magnetic moments under pressure", "method": {"name": "r²SCAN+U+rVV10 (U = 2.5 eV on Fe), from cells of slightly less and more volume with the shape and atoms relaxed, at 0 K", "program": "dft", "known_error": "In our tests of r²SCAN on nine mostly stiff crystals without moments, the gap's dE/d ln V was on average 1.0 eV from the measured one and its dE/dP 7 meV per GPa, though a soft crystal's error per GPa can be many times that, and those tests say nothing of a magnet's slopes."}, "notes": ["The remaining notes are on the crystal's structure and ground state.", "In our tests on oxides, the gap in r²SCAN with a U missed measured ones by 0.5 eV on average, and was about as often too wide as too narrow.", "r²SCAN+U+rVV10 can choose the wrong magnetic order, or give one to a crystal that really has none."], "caution": "Some of these results are doubtful; see the notes after them.", "structure": {"cell": {"a": 7.945, "b": 5.239, "c": 12.054, "beta": 104.55}, "sites": [["N", "2e", 0.1409, 0.25, 0.4289], ["N", "2e", 0.3746, 0.25, 0.0767], ["N", "2e", 0.7685, 0.25, 0.7568], ["H", "2e", 0.2307, 0.25, 0.3788], ["H", "2e", 0.2656, 0.25, 0.1093], ["H", "2e", 0.3358, 0.25, 0.9889], ["H", "2e", 0.6542, 0.25, 0.7832], ["H", "2e", 0.7402, 0.25, 0.6699], ["H", "2e", 1.0169, 0.25, 0.3791], ["H", "4f", 0.1619, 0.0947, 0.4823], ["H", "4f", 0.1612, 0.5876, 0.214], ["H", "4f", 0.446, 0.0887, 0.1058], ["Fe", "2e", 0.2452, 0.25, 0.7399], ["P", "2e", 0.5968, 0.25, 0.3773], ["P", "2e", 0.8835, 0.25, 0.1232], ["O", "2e", 0.0775, 0.25, 0.1693], ["O", "2e", 0.4092, 0.25, 0.3165], ["O", "4f", 0.2069, 0.5095, 0.8532], ["O", "4f", 0.2996, 0.5123, 0.6342], ["F", "2e", 0.0144, 0.25, 0.6458], ["F", "2e", 0.4864, 0.25, 0.8395], ["F", "2e", 0.6051, 0.25, 0.5114], ["F", "2e", 0.8491, 0.25, -0.0122]], "relaxed_in": "r²SCAN+U+rVV10 (U = 2.5 eV on Fe)", "starting_structure": "a calculated one from the Materials Cloud three-dimensional crystals database, as copied in the data set Massive Atomic Diversity"}, "values": {"gap_slope_with_pressure_meV_per_GPa": null, "gap_slope_with_log_volume_eV": null, "least_direct_gap_slope_with_log_volume_eV": null, "log_moment_slope_with_log_volume": null, "hydrostatic_bulk_modulus_GPa": null}, "ground_state": {"method": "r²SCAN+U+rVV10", "program": "dft", "energy_above_hull_meV_per_atom": 0, "band_gap_eV": 3.03, "magnetic_order": "antiferromagnetic"}, "notes_on_the_results": {"notes": ["Under pressure the cell has a strain that costs next to nothing, so no slope is given.", "A small strain leads to a lower energy, so the structure may be unstable, and these results are for it with its symmetry kept.", "The remaining notes are on the crystal's structure and ground state.", "The crystal's relaxation moved far from the starting structure."]}, "run_times": {"this_property": ["r²SCAN+U+rVV10 relaxation in a fixed cell, 7 runs (112 atoms, 48 k-points, spin-polarised): from 2.5 min (4 steps) to 7.8 min (14 steps) on 16 vCPUs, summing to 34 min."]}}